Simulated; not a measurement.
{"formula": "LaPd2GaSi", "space_group": "P4/nmm", "property": "orbital make-up of the electronic states", "method": {"name": "r²SCAN, with Löwdin's projections of the states", "program": "our DFT code", "known_error": "In our tests on 61 crystals, our DFT code and VASP agreed within 0.05 eV on a centre and 1 point on a share nine times in ten, but another choice of orbitals often changes a share by 10 to 60% of itself, and typically moves a centre by 0.1 eV, or by 0.3 for an early metal's d and 0.7 for a metal's p."}, "notes": ["Our DFT code projects the states on free atoms' orbitals, made orthogonal by Löwdin's method, and our own script averages over energy, so counts and shares are approximate.", "A shell's centre is the mean energy of the middle 80% of its filled states, over all its element's atoms, and its marks are the means around their 10% and 90% points. Its count includes its share of the bonds, so a formally empty shell has one too.", "Energies are from the Fermi level, and states are counted down to −12 eV, or −17 for La 5d, Ga 4s, Ga 4p and Si 3p. A shell may have gaps between its marks, so its centre is a mean and needn't be a level. Weight in a distant band can pull a mark far out, and the centre too.", "Densities of states are of both spins, and are converged to about 5%, except beside narrow peaks and in dips. Those at the Fermi level are averaged over about 0.1 eV, so beside a steep edge they take in its tail.", "The rest of the states lies in shells that aren't named, such as most elements' outer s, or in no orbital, as between the atoms. Most metals' empty p shells aren't projected on, so their neighbours' counts and shares take in part of that weight.", "The d shell of La is wide enough to take in part of the neighbours' states, so its weight in the filled states and at the Fermi level can be too high.", "The f shell of La is empty in the free atom, so its count is mixed in from other states, and its weight in the filled states and at the Fermi level depends much on the projection."], "values": {"filled_shells": {"La 5d": {"electrons_per_atom": 2.1, "centre_eV": -2.47, "lower_mark_eV": -7.1, "upper_mark_eV": -0.2}, "La 4f": {"electrons_per_atom": 0.2, "centre_eV": -1.99, "lower_mark_eV": -5.0, "upper_mark_eV": -0.2}, "Pd 4d": {"electrons_per_atom": 9.2, "centre_eV": -3.67, "lower_mark_eV": -5.1, "upper_mark_eV": -2.2}, "Ga 4s": {"electrons_per_atom": 1.1, "centre_eV": -6.33, "lower_mark_eV": -8.5, "upper_mark_eV": -1.6}, "Ga 4p": {"electrons_per_atom": 2.1, "centre_eV": -2.73, "lower_mark_eV": -6.8, "upper_mark_eV": -0.3}, "Si 3p": {"electrons_per_atom": 2.8, "centre_eV": -3.17, "lower_mark_eV": -5.3, "upper_mark_eV": -0.4}}, "states_at_the_fermi_level_per_eV_per_atom": 0.66, "mean_states_per_eV_per_atom_in_ranges_from_the_fermi_level": {"−1.5 to 0 eV": 0.54, "−0.3 to 0 eV": 0.68, "0 to 0.3 eV": 0.56, "0 to 1.5 eV": 0.43}, "shares_at_the_fermi_level_percent": {"La 5d": 29, "Si 3p": 20, "Ga 4p": 19, "Pd 4d": 19, "La 4f": 3, "Ga 4s": 1, "the rest": 9}, "states_at_the_fermi_level_per_eV_per_atom_of_its_element": {"La 5d": 0.95, "La 4f": 0.094, "Pd 4d": 0.31, "Ga 4s": 0.032, "Ga 4p": 0.63, "Si 3p": 0.67}}, "structure": {"origin_choice": 2, "cell": {"a": 4.314, "c": 10.168}, "sites": [["La", "2c", 0.25, 0.25, 0.2485], ["Pd", "2a", 0.75, 0.25, 0], ["Pd", "2c", 0.25, 0.25, 0.639], ["Ga", "2b", 0.75, 0.25, 0.5], ["Si", "2c", 0.25, 0.25, 0.8767]], "relaxed_in": "r²SCAN", "starting_structure": "a calculated one, made by putting other elements into a structure from the Materials Project or the Crystallography Open Database and relaxing it with the learned potential PET-OMat"}, "ground_state": {"method": "r²SCAN", "program": "our DFT code", "energy_above_hull_meV_per_atom": 0, "magnetic_order": "none"}, "notes_on_the_results": {"notes": ["Within 1.5 eV of the Fermi level the density of states, per eV and atom and averaged over about 0.1 eV, is highest (0.76) at −0.40 eV. It stays above half of that from −0.97 to +0.62 eV. Within 1.5 eV of the Fermi level it is lowest (0.31) at −1.20 eV."]}, "run_times": {"this_property": ["Our DFT code, r²SCAN single point with density of states (10 atoms, 256 k-points, 1,575-point k-mesh for the density of states): 17 s on 16 vCPUs (AMD EPYC)."]}}